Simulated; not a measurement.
{"formula": "CrCo2Rh9", "space_group": "P4/mmm", "property": "plasma frequency and Fermi velocity", "method": {"name": "r²SCAN", "program": "The DFT code and BoltzTraP2 26.3.1", "known_error": "In our tests on 28 metals, its plasma frequencies missed the measured ones by 13% in the median and were mostly too high, most of all in the magnets Fe and FeSn, at 1.7 and 2.6 times the measured."}, "notes": ["The sums over the Fermi surface are at 300 K, without spin–orbit coupling. The plasma frequency is Drude's, unscreened. All electrons are taken to have one mean free path λ, which isn't calculated. Correlations that make electrons heavier are left out.", "These are the figures of the magnetic order that is given, and can change much with that order.", "The remaining notes are on the crystal's structure and ground state.", "r²SCAN puts the magnetic metals Cr, Fe and Co too low in energy beside many of their compounds, so one that has been made can seem unstable, most of all where that element is among its competing phases.", "r²SCAN can give a metal moments that are too large, or that the real one lacks, and can choose the wrong order."], "caution": "Some of these results are doubtful; see the notes after them.", "values": {"plasma_frequency_eV": 5.99, "rms_fermi_velocity_1e5_m_per_s": 4.58, "resistivity_times_mean_free_path_1e-16_ohm_m2": 6.86, "lowest_plasma_frequency_eV": 5.9, "highest_plasma_frequency_eV": 6.16, "resistivity_times_mean_free_path_along_best_axis_1e-16_ohm_m2": 6.46, "resistivity_times_mean_free_path_along_worst_axis_1e-16_ohm_m2": 7.08, "spin_polarisation_of_current_percent": -13}, "structure": {"cell": {"a": 3.775, "c": 11.246}, "sites": [["Cr", "1a", 0, 0, 0], ["Co", "2g", 0, 0, 0.335], ["Rh", "1c", 0.5, 0.5, 0], ["Rh", "2e", 0, 0.5, 0.5], ["Rh", "2h", 0.5, 0.5, 0.3337], ["Rh", "4i", 0, 0.5, 0.1692]], "relaxed_in": "r²SCAN", "starting_structure": "a calculated one from the Alexandria database"}, "ground_state": {"method": "r²SCAN", "program": "dft", "energy_above_hull_meV_per_atom": 20, "magnetic_order": "ferrimagnetic"}, "notes_on_the_results": {"notes": ["The plasma frequency is 5.90 eV in the ab plane and 6.16 along c, with a root mean square of 5.99.", "The resistivity times λ is 7.08 × 10⁻¹⁶ Ω m² in the ab plane and 6.46 along c, with a harmonic mean of 6.86.", "The mean plasma frequency is 3.96 eV for the majority spin and 4.50 eV for the minority spin, which add in squares. In these sums the two spins have 0.29 and 0.58 states per eV and atom, with root-mean-square velocities of 5.23 and 4.21 × 10⁵ m/s. With one relaxation time, the current's spin polarisation is 13%, in favour of the minority spin.", "A check of the slopes at some points suggests that the interpolation makes the plasma frequency about 3% too low."]}, "run_times": {"this_property": ["r²SCAN single point with band energies, 76 runs (12 atoms, 588 k-points, spin-polarised): from 13 s (bands at 56 k-points) to 90 s (bands at 320 k-points) on 16 vCPUs, summing to 54 min.", "BoltzTraP2, band interpolation and Boltzmann transport, 5 runs (12 atoms, 32 bands): from 7 s (56 irreducible k-points) to 49 s (2,052 irreducible k-points) on 4 vCPUs (AMD EPYC), summing to 89 s.", "BoltzTraP2, band interpolation and Boltzmann transport, 2 runs (12 atoms, 32 bands): 2.8 min (5,525 irreducible k-points) and 30 min (15,120 irreducible k-points) on 32 vCPUs (AMD EPYC).", "Together these used 32 vCPU-hours."]}}